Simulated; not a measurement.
{"formula": "ScHfZr2", "space_group": "R3m", "property": "relaxed structure and formation energy", "method": {"name": "r²SCAN", "program": "dft", "known_error": "On alloys and other crystals with few anions or none in our tests, it missed measured formation enthalpies by 0.05 eV per atom and volumes by 1.5% on average. Its competing phases and elements may have used any of our builds. Put on one zero, their energies agreed within 0.13 meV per atom in nine of ten, but about one magnetic run in fifty ended in another state."}, "notes": ["A learned potential took the relaxation's first steps, and DFT finished it. No distortion of lower symmetry was looked for, except any that an order of spins or orbitals brings, so the crystal may be unstable against one.", "The values with spin–orbit coupling rest on a further run, with no atom moved and the spins started along c. All the others leave it out.", "The hull is built from a list of measured and predicted phases of these elements, in the same method. Most of those were relaxed by a learned potential and then loosely by DFT, which in a few left the potential's cell as it was.", "In our tests the cohesive energies of 22 transition metals missed by 0.4 eV per atom on average, and a compound carries its elements' errors in proportion.", "The states at the Fermi level are averaged over about 0.1 eV.", "A label such as Zr1 counts that element's sites, in the structure's order.", "The formation energy is relative to hcp Sc (ferromagnetic in r²SCAN, unlike the real metal; the moments lower that metal by about 40 meV per Sc atom), hcp Hf and ω-Zr (lower in r²SCAN than its usual form).", "Our list of phases has no other structure of this formula, so none was compared."], "caution": "Some of these results are doubtful; see the notes after them.", "structure": {"cell": {"a": 3.224, "c": 31.314}, "sites": [["Sc", "3a", 0, 0, 0], ["Hf", "3a", 0, 0, 0.1669], ["Zr", "3a", 0, 0, 0.5815], ["Zr", "3a", 0, 0, 0.7527]], "relaxed_in": "r²SCAN", "before_relaxation": {"source": "a calculated one from the Alexandria database", "space_group": "R3m", "cell": {"a": 3.218, "c": 31.088}, "sites": [["Sc", "3a", 0, 0, 0], ["Hf", "3a", 0, 0, 0.1672], ["Zr", "3a", 0, 0, 0.5826], ["Zr", "3a", 0, 0, 0.7522]]}}, "values": {"formation_energy_eV_per_atom": 0.048, "energy_above_hull_meV_per_atom": 70, "cohesive_energy_eV_per_atom": 5.4, "band_gap_eV": 0.0, "states_at_fermi_level_per_eV_per_atom": 1.09, "unenhanced_sommerfeld_coefficient_mJ_per_K2_per_mol_of_atoms": 2.57, "density_g_per_cm3": 7.17, "volume_Å3_per_atom": 23.49, "magnetic_order": "ferromagnetic", "kind_of_order_is_decided_in_this_method": true, "net_moment_μB_per_formula_unit": 0.64, "formation_energy_with_spin_orbit_eV_per_atom": 0.045, "band_gap_with_spin_orbit_eV": 0.0, "states_at_fermi_level_with_spin_orbit_per_eV_per_atom": 1.08, "dimensions_of_bonding": 3, "is_polar": true, "nearest_neighbours_Å": {"Hf–Zr": 3.14, "Sc–Sc": 3.22}, "neighbours": {"Sc": "6 Sc at 3.22 Å and 6 Zr (3 at 3.25 and 3 at 3.27 Å) [anticuboctahedron]", "Hf": "6 Zr (3 at 3.14 and 3 at 3.15 Å) and 6 Hf at 3.22 Å [cuboctahedron]", "Zr1": "3 Hf at 3.15 Å, 6 Zr at 3.22 Å and 3 Sc at 3.25 Å [cuboctahedron]", "Zr2": "3 Hf at 3.14 Å, 6 Zr at 3.22 Å and 3 Sc at 3.27 Å [anticuboctahedron]"}, "lowest_mixture_of_other_formulas": [{"formula": "HfZr2", "space_group": "P6/mmm", "share_of_atoms": 0.75, "formation_energy_eV_per_atom": -0.03, "structure_is_from": "OQMD"}, {"formula": "Sc", "share_of_atoms": 0.25}], "energy_above_that_mixture_meV_per_atom": 70}, "notes_on_the_results": {"notes": ["DFT often gives a metal weak moments that the real one lacks, so this one's may not be real."]}, "run_times": {"relaxation_and_ground_state": ["The learned potential PET-MAD, first guess at the structure, which DFT may not use (4 atoms): 13 s on 4 vCPUs (AMD EPYC).", "r²SCAN single point, 6 runs: from 7 s (4 atoms, 432 k-points, light settings) to 31 s (8 atoms, 256 k-points, spin-polarised, light settings) on 4 vCPUs, summing to 1.7 min.", "r²SCAN single point, 2 runs (spin-polarised): 53 s (8 atoms, 1,323 k-points) and 96 s (16 atoms, 400 k-points, light settings) on 16 vCPUs.", "r²SCAN relaxation (4 atoms, 432 k-points, spin-polarised, 5 steps): 27 s on 4 vCPUs (AMD EPYC).", "r²SCAN relaxation (4 atoms, 2,646 k-points, spin-polarised, 4 steps): 35 s on 16 vCPUs (AMD EPYC).", "r²SCAN single point, 2 runs (8 atoms, spin-polarised, light settings): 42 s (216 k-points) and 69 s (256 k-points) on 16 vCPUs (AMD EPYC).", "r²SCAN single point with band energies (4 atoms, 2,646 k-points, bands at 208 k-points, spin-polarised): 27 s on 16 vCPUs (AMD EPYC).", "r²SCAN single point with density of states (4 atoms, 1,568 k-points, spin-polarised): 13 s on 16 vCPUs (AMD EPYC).", "r²SCAN+SOC single point with density of states (4 atoms, 1,568 k-points): 43 s on 16 vCPUs (AMD EPYC).", "Together these used 1.8 vCPU-hours."]}}